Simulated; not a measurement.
{"formula": "Bi3Al5S12", "space_group": "Ia-3d", "property": "relaxed structure and formation energy", "method": {"name": "r²SCAN", "program": "dft", "known_error": "On compounds other than oxides and halides in our tests, it missed measured formation enthalpies by 0.06 eV per atom and volumes by 1.6% on average. Its competing phases and elements may have used any of our builds. Put on one zero, their energies agreed within 0.13 meV per atom in nine of ten, but about one magnetic run in fifty ended in another state."}, "notes": ["A learned potential took the relaxation's first steps, and DFT finished it. No distortion of lower symmetry was looked for, except any that an order of spins or orbitals brings, so the crystal may be unstable against one.", "The values with spin–orbit coupling rest on a further run, with no atom moved. All the others leave it out. In our tests on four compounds of Pb, formation energies lay 0.12 eV per atom below measured enthalpies on average without the coupling, and 0.03 below with it.", "The hull is built from a list of measured and predicted phases of these elements, in the same method. Most of those were relaxed by a learned potential and then loosely by DFT, which in a few left the potential's cell as it was.", "Without spin–orbit coupling, which lowers free atoms of Tl, Pb, Bi and Po, the cohesive energy is too high.", "A label such as Al1 counts that element's sites, in the structure's order.", "The formation energy is relative to rhombohedral Bi, fcc Al and orthorhombic S₈.", "Without spin–orbit coupling, the gap in r²SCAN of a compound of Pb, Bi or Po can be far wider than the real one, as it is in PbTe and Bi₂Te₃.", "With spin–orbit coupling a gap in r²SCAN is usually too narrow, so it needn't be nearer the real one than the gap without."], "caution": "Some of these results are doubtful; see the notes after them.", "structure": {"cell": {"a": 15.046}, "sites": [["Bi", "24c", 0.125, 0, 0.25], ["Al", "16a", 0, 0, 0], ["Al", "24d", 0.375, 0, 0.25], ["S", "96h", 0.0302, 0.0551, 0.6482]], "relaxed_in": "r²SCAN", "before_relaxation": {"source": "a calculated one from the Alexandria database", "space_group": "Ia-3d", "cell": {"a": 15.121}, "sites": [["Bi", "24c", 0.125, 0, 0.25], ["Al", "16a", 0, 0, 0], ["Al", "24d", 0.375, 0, 0.25], ["S", "96h", 0.0299, 0.0553, 0.6482]]}}, "values": {"formation_energy_eV_per_atom": -0.913, "energy_above_hull_meV_per_atom": 24, "cohesive_energy_eV_per_atom": 3.93, "band_gap_eV": 2.39, "gap_is_direct": false, "least_direct_gap_eV": 2.43, "density_g_per_cm3": 4.47, "volume_Å3_per_atom": 21.29, "magnetic_order": "none", "formation_energy_with_spin_orbit_eV_per_atom": -0.857, "band_gap_with_spin_orbit_eV": 1.83, "least_direct_gap_with_spin_orbit_eV": 1.83, "dimensions_of_bonding": 3, "is_polar": false, "nearest_neighbours_Å": {"Al–S": 2.25, "Bi–S": 2.91}, "neighbours": {"Bi": "8 S (4 at 2.91 and 4 at 2.99 Å)", "Al1": "6 S at 2.42 Å [AlS₆ octahedron, angles 86 to 94°]", "Al2": "4 S at 2.25 Å [AlS₄ tetrahedron, angles 101 to 114°]", "S": "2 Al at 2.25 and 2.42 Å (128° apart) and 2 Bi at 2.91 and 2.99 Å"}, "shortest_distances_of_other_pairs_Å": {"Bi–Al": 3.76}, "lowest_mixture_of_other_formulas": [{"formula": "Al2S3", "space_group": "I4_1/amd", "share_of_atoms": 0.625, "formation_energy_eV_per_atom": -1.244, "structure_is_from": "the Materials Project"}, {"formula": "Bi2S3", "space_group": "Pnma", "share_of_atoms": 0.375, "formation_energy_eV_per_atom": -0.427, "structure_is_from": "the Materials Project"}], "energy_above_that_mixture_meV_per_atom": 24}, "notes_on_the_results": {"notes": ["Through its 8 S, Bi shares edges with 4 Bi and 6 Al, and corners with 4 Al. Through its 6 S, Al1 shares edges with 6 Bi, and corners with 6 Al (Al–S–Al 128°). Through its 4 S, Al2 shares edges with 2 Bi, and corners with 4 Bi and 4 Al (Al–S–Al 128°).", "Another structure of this formula, one from the Materials Project in space group Ccc2, lies 112 meV per atom above the crystal.", "No moments survive from a start with parallel spins.", "The band gap is indirect, from a point near k = (0.25, 0.25, 0.08) to H. The least direct gap lies at H. Here k is in the reciprocal axes of the conventional cell.", "Its band edges weren't searched for again with spin–orbit coupling, so its gap with that may be too wide."]}, "run_times": {"relaxation_and_ground_state": ["The learned potential PET-MAD, first guess at the structure, which DFT may not use (80 atoms): 13 s on 4 vCPUs (AMD EPYC).", "r²SCAN single point, 3 runs (80 atoms): from 9 s (3×3×3 k-mesh) to 14 s (2×2×2 k-mesh, spin-polarised) on 16 vCPUs, summing to 33 s.", "r²SCAN relaxation (80 atoms, 2×2×2 k-mesh, 4 steps): 13 s on 16 vCPUs (AMD EPYC).", "r²SCAN single point with band energies, 2 runs (80 atoms, 2×2×2 k-mesh, bands at 9 k-points): 11 to 28 s each on 16 vCPUs.", "r²SCAN+SOC single point with band energies (80 atoms, 2×2×2 k-mesh, bands at 6 k-points): 41 s on 16 vCPUs (AMD EPYC).", "Together these used 34 vCPU-minutes."]}}